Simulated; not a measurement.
{"formula": "V6AuGa", "space_group": "Pm-3", "property": "magnetic moments under pressure", "method": {"name": "r²SCAN, from cells of slightly less and more volume with the shape and atoms relaxed, at 0 K", "program": "dft", "known_error": "In our tests of r²SCAN on three strongly magnetic metals, the net moment's fall with pressure was within 12% of the measured one in two of them, but three times too small in YFe₂, and in 29 crystals whose d ln m/d ln V was 1 or more, another meta-GGA found no magnetic order in half, and typically differed by a factor of two in the rest."}, "notes": ["r²SCAN can give V, Cr or Mn moments that are too large, or that the real metal lacks, and may then make it far too soft. In one test, on ten metals in which a third or more of the atoms were of those elements and had at least 1 μB, three bulk moduli were 24 to 43% below the measured ones, and the rest within 18%.", "The values leave out spin–orbit coupling.", "The remaining notes are on the crystal's structure and ground state.", "r²SCAN can give a metal moments that are too large, or that the real one lacks, and can choose the wrong order."], "caution": "The crystal's structure or ground state is in some doubt; see the notes after the results.", "values": {"log_moment_slope_with_log_volume": 3.6, "hydrostatic_bulk_modulus_GPa": 147}, "structure": {"cell": {"a": 4.845}, "sites": [["V", "6f", 0.2522, 0, 0.5], ["Au", "1a", 0, 0, 0], ["Ga", "1b", 0.5, 0.5, 0.5]], "relaxed_in": "r²SCAN", "starting_structure": "a calculated one from the Open Quantum Materials Database"}, "ground_state": {"method": "r²SCAN", "program": "dft", "energy_above_hull_meV_per_atom": 16, "magnetic_order": "antiferromagnetic"}, "notes_on_the_results": {"notes": ["With 2% less and more volume (steps of 0.02 in ln V), and the shape and atoms relaxed, in the same magnetic order, the pressure changes by +3.08 and −2.79 GPa, which is a bulk modulus of 147 GPa.", "The integral of the spin density's size, which is 1.01 μB per atom, changes by −7.29% when squeezed and by +7.12% when stretched, so d ln m/d ln V is 3.60.", "The remaining notes are on the crystal's structure and ground state.", "In its magnetic order, a distortion strains the crystal by up to 1.1% and shifts atoms by up to 0.03 Å, which is averaged out in the structure that is given."]}, "run_times": {"this_property": ["r²SCAN relaxation in a fixed cell, 5 runs (8 atoms, 864 k-points, spin-polarised): from 27 s (1 step) to 77 s (3 steps) on 16 vCPUs (Intel Xeon), summing to 4.3 min."]}}